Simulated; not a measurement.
{"formula": "Zr3Co8Al", "space_group": "P3m1", "property": "orbital make-up of the electronic states", "method": {"name": "r²SCAN, with Löwdin's projections of the states", "program": "our DFT code", "known_error": "In our tests on 61 crystals, our DFT code and VASP agreed within 0.05 eV on a centre and 1 point on a share nine times in ten, but another choice of orbitals often changes a share by 10 to 60% of itself, and typically moves a centre by 0.1 eV, or by 0.3 for an early metal's d and 0.7 for a metal's p."}, "notes": ["Our DFT code projects the states on free atoms' orbitals, made orthogonal by Löwdin's method, and our own script averages over energy, so counts and shares are approximate.", "A shell's centre is the mean energy of the middle 80% of its filled states, over all its element's atoms, and its marks are the means around their 10% and 90% points. Its count includes its share of the bonds, so a formally empty shell has one too.", "Energies are from the Fermi level, and states are counted down to −12 eV, or −17 for Zr 4d and Al 3p. A shell may have gaps between its marks, so its centre is a mean and needn't be a level. Weight in a distant band can pull a mark far out, and the centre too.", "Densities of states are of both spins, and are converged to about 5%, except beside narrow peaks and in dips. Those at the Fermi level are averaged over about 0.1 eV, so beside a steep edge they take in its tail.", "The rest of the states lies in shells that aren't named, such as most elements' outer s, or in no orbital, as between the atoms. Most metals' empty p shells aren't projected on, so their neighbours' counts and shares take in part of that weight.", "The remaining notes are on the crystal's structure and ground state.", "r²SCAN puts the magnetic metals Cr, Fe and Co too low in energy beside many of their compounds, so one that has been made can seem unstable, most of all where that element is among its competing phases.", "r²SCAN can give a metal moments that are too large, or that the real one lacks, and can choose the wrong order."], "caution": "The crystal's structure or ground state is in some doubt; see the notes after the results.", "structure": {"cell": {"a": 4.809, "c": 8.113}, "sites": [["Zr", "1a", 0, 0, 0], ["Zr", "1a", 0, 0, 0.3802], ["Zr", "1b", "1/3", "2/3", 0.5253], ["Co", "1c", "2/3", "1/3", 0.4404], ["Co", "1c", "2/3", "1/3", 0.9409], ["Co", "3d", 0.4981, 0.5019, 0.1896], ["Co", "3d", 0.8352, 0.1648, 0.6981], ["Al", "1b", "1/3", "2/3", 0.8861]], "relaxed_in": "r²SCAN", "starting_structure": "a guess, made by putting other elements into another crystal's structure, and relaxing or resizing it with learned potentials"}, "values": {"filled_shells": {"Zr 4d": {"electrons_per_atom": 3.2, "centre_eV": -2.62, "lower_mark_eV": -5.0, "upper_mark_eV": -0.6}, "Co 3d": {"electrons_per_atom": 7.8, "centre_eV": -2.61, "lower_mark_eV": -4.4, "upper_mark_eV": -0.8}, "Al 3p": {"electrons_per_atom": 2.6, "centre_eV": -3.49, "lower_mark_eV": -6.1, "upper_mark_eV": -0.6}}, "states_at_the_fermi_level_per_eV_per_atom": 0.78, "mean_states_per_eV_per_atom_in_ranges_from_the_fermi_level": {"−1.5 to 0 eV": 0.95, "−0.3 to 0 eV": 0.9, "0 to 0.3 eV": 0.9, "0 to 1.5 eV": 1.06}, "shares_at_the_fermi_level_percent": {"Co 3d": 74, "Zr 4d": 14, "Al 3p": 3, "the rest": 8}, "states_at_the_fermi_level_per_eV_per_atom_of_its_element": {"Zr 4d": 0.44, "Co 3d": 0.87, "Al 3p": 0.32}}, "ground_state": {"method": "r²SCAN", "program": "our DFT code", "energy_above_hull_meV_per_atom": 76, "magnetic_order": "antiferromagnetic", "kind_of_order_is_decided_in_this_method": false}, "notes_on_the_results": {"notes": ["Within 1.5 eV of the Fermi level the density of states, per eV and atom and averaged over about 0.1 eV, is highest (1.44) at the lower end of that range. Within 1.5 eV of the Fermi level it is lowest (0.71) at −0.70 eV.", "The remaining notes are on the crystal's structure and ground state.", "Another structure of this formula, one from the Materials Project in space group R3m, lies 11 meV per atom below the crystal.", "The magnetic order is undecided, since the lowest states are too close to rank with confidence."]}, "run_times": {"this_property": ["Our DFT code, r²SCAN single point with density of states (24 atoms, 243 k-points, 1,024-point k-mesh for the density of states, spin-polarised): 3.2 min on 16 vCPUs (AMD EPYC)."]}}